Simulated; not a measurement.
{"formula": "InAtBr2", "space_group": "C2/m", "property": "refractive index and optical absorption", "method": {"name": "r²SCAN with spin–orbit coupling, by independent particles, with the shift that would give HSE06's gap without the coupling, and without excitons, local fields or phonons", "program": "dft", "known_error": "In our tests it missed 15 measured gaps of compounds of Tl, Pb or Bi by 0.4 eV on average, mostly too low, and eight refractive indices were 4% too high."}, "notes": ["Each transition is smeared by 0.1 eV, which limits how well an onset is placed.", "Local fields would lower the index and the absorption most for light polarised perpendicular to its layers. In our tests on four layered semiconductors, that index less the one within the layers was 0.2 to 0.6 too high, so a large birefringence may be half the real one, and a small one many times too small or of the wrong sign.", "The remaining notes are on the crystal's structure and ground state.", "Nearly all the compounds of At from which the hull is built are copies of like elements' compounds, so a missing competing phase is likelier than usual.", "Spin–orbit coupling, left out unless a result names it, is strong in At. In our r²SCAN tests it raised four astatides' formation energies by 0.2 eV per At atom, lowered KAtF₄'s by as much, and narrowed the astatides' gaps by up to 0.9 eV.", "The gap of a halide in r²SCAN+rVV10 is typically 25 to 35% too narrow, by our tests.", "With spin–orbit coupling a gap in r²SCAN+rVV10 is usually too narrow, so it needn't be nearer the real one than the gap without."], "caution": "Some of these results are doubtful; see the notes after them.", "structure": {"cell": {"a": 6.785, "b": 12.531, "c": 6.784, "beta": 104.19}, "sites": [["In", "4g", 0, 0.1668, 0], ["At", "4i", 0.2297, 0, 0.2735], ["Br", "8j", 0.2283, 0.3193, 0.2346]], "relaxed_in": "r²SCAN+rVV10", "starting_structure": "a guess, made by putting other elements into another crystal's structure, with its cell estimated from like compounds, by learned potentials and a fit to DFT's volumes"}, "values": {"refractive_index_at_long_wavelengths": 2.25, "electronic_permittivity": 5.08, "refractive_index_at_589_nm": 2.59, "refractive_index_at_589_nm_by_polarisation": {"at 34° from a": 2.29, "along b": 2.55, "at 48° from c": 2.89}, "birefringence_at_long_wavelengths": 0.247, "birefringence_at_589_nm": 0.598, "abbe_number": null, "onset_of_direct_absorption_at_1_per_μm_eV": 2.06, "onset_above_band_gap_eV": 0.3, "onset_of_direct_absorption_at_10_per_μm_eV": 2.6, "direct_absorption_at_589_nm_per_μm": 1.5, "efficiency_of_an_ideal_solar_cell_0.5_μm_thick_by_direct_absorption_percent": 17.4}, "ground_state": {"method": "r²SCAN+rVV10", "program": "dft", "energy_above_hull_meV_per_atom": 3, "magnetic_order": "none"}, "notes_on_the_results": {"notes": ["Every transition is moved up by 0.46 eV, which without the coupling would make the least direct gap 2.60 eV, as in HSE06. The coupling narrows r²SCAN's least direct gap by 0.58 eV, to 1.57 eV, which the shift makes 2.03 eV. It narrows r²SCAN's band gap by 0.55 eV, and the same change turns the 2.32 eV in HSE06 into 1.76 eV.", "The absorption at 589 nm is rough: near that height above the edge, a sum on this k-mesh without the coupling is up to 50% off the converged absorption. The absorption that is given below without the coupling is the converged one.", "Some polarisation reaches 1 per μm at 2.03 eV, and at 2.32 eV all of them do, a spread of 0.30 eV. The first polarisation lies at 51° from a and the last along b, 90° apart.", "Up to 9 eV, the mean ε₂, smoothed by 0.1 eV, has peaks of 3.2 at 3.0 eV, 3.6 at 3.8 eV and 6.5 at 6.8 eV.", "Light of 589 nm lies above the direct gap, so the index there is the real part of a complex one, which we haven't tested and which can change fast with the wavelength. The mean index rises by 0.1741 from 656 to 486 nm, for an Abbe number of 9.1, which doesn't count, since the crystal absorbs at or near those wavelengths.", "Sunlight (AM1.5G) offers 20.7 mA/cm² above the band gap of 1.76 eV, of which a film 500 nm thick on a mirror, with no reflection at its front, absorbs 13.1 by direct transitions. With only the radiative loss of a perfect absorber with that gap, a film's efficiency would be 17.4%.", "Without the coupling, by the same functional and shift, absorption would reach 1 per μm at 2.68 eV, which is 0.36 eV above its band gap of 2.32 eV; the spread between polarisations would be 0.28 eV; the index at 589 nm would be 2.36; a film's efficiency would be 8.0%."]}, "run_times": {"this_property": ["r²SCAN single point, 2 runs (8 atoms): 15 s (36 k-points) and 46 s (160 k-points) on 4 vCPUs (Intel Xeon).", "r²SCAN single point with band energies, 2 runs (8 atoms, 36 k-points): 25 s (bands at 18 k-points) and 37 s (bands at 64 k-points) on 4 vCPUs (Intel Xeon).", "HSE06 single point with band energies (8 atoms, 36 k-points, bands at 7 k-points): 17 s on 16 vCPUs (AMD EPYC).", "r²SCAN+SOC single point with band energies (8 atoms, 36 k-points, with a search for the band edges over many further k-points): 3.0 min on 16 vCPUs (Intel Xeon).", "r²SCAN+SOC single point with independent-particle optics (8 atoms, 45 k-points, 1,215-point k-mesh for the optics, 98 empty bands): 35 min on 16 vCPUs (Intel Xeon).", "r²SCAN single point with independent-particle optics (8 atoms, 45 k-points, 1,215-point k-mesh for the optics, 49 empty bands): 2.6 min on 16 vCPUs (Intel Xeon).", "r²SCAN single point with independent-particle optics (8 atoms, 4×4×4 k-mesh, 49 empty bands, k·p interpolation between the k-points): 19 min on 4 vCPUs (Intel Xeon).", "Together these used 12 vCPU-hours."]}}